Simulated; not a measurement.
{"formula": "PrRhSn", "space_group": "P-62m", "property": "optical response and colour of a metal", "method": {"name": "r²SCAN", "program": "our DFT code", "known_error": "In our tests on 21 metals, its reflectance near 633 nm missed the measured one by 4 percentage points in the median, but by 19 to 28 in copper, TiN and AuAl₂, and in an earlier test by 38 in VN."}, "notes": ["The spectrum is that of independent particles, without local fields or spin–orbit coupling. The free electrons' damping isn't calculated, but taken as 0.1 eV. The transitions between bands are smeared by 0.1 eV, and their lifetimes, which would smooth peaks and dips, are left out.", "A reflectance is a flat surface's at normal incidence, and the colour is that of its mirror reflection in daylight. They and ε are means over polarisations. The film is free-standing and has that mean ε, and the sunlight is AM1.5G. The sphere is far smaller than the wavelength, and a value for a range is a mean over photon energy. The dip is the lowest clear local minimum from 390 to 750 nm, and its place is only rough.", "The 4f electrons of Pr are held in the core, so every transition from or to them is missing.", "The lowest plasmon is taken as the first energy at which ε₁ rises through zero with an ε₂ under 2, or under 5 if that zero is sharp. The strongest peak of energy loss can lie far higher. Over 8 eV ε₁ often grazes zero, so the plasmon can be many eV wide, and another zero could have counted. Its energy hasn't been tested against measurement.", "The remaining notes are on the crystal's structure and ground state.", "Pr is calculated as trivalent, with its 4f electrons held in the core, so their moment and levels are left out. Its PAW file is pslibrary's, regenerated with an added f projector that was set by agreement with VASP.", "The ground state's values with spin–orbit coupling are our DFT code's without it, plus the changes that VASP finds in r²SCAN, since our DFT code can't add it with our PAW files that hold 4f electrons in the core."], "caution": "The crystal's structure or ground state is in some doubt; see the notes after the results.", "values": {"unscreened_plasma_energy_of_free_electrons_eV": 2.91, "least_unscreened_plasma_energy_over_polarisations_eV": 2.66, "polarisation_of_plasmon_and_onset": "along c", "lowest_plasmon_eV": 14.15, "interband_onset_eV": null, "reflectance_percent": {"450 nm": 46, "550 nm": 55, "633 nm": 47, "650 nm": 46}, "permittivity_at_633_nm": {"ε1": 11, "ε2": 19}, "dip_in_reflectance": {"wavelength_nm": 440, "reflectance_percent": 45}, "interband_ε2": {"0.5 eV": 43, "0.75 eV": 27, "1 eV": 22, "1.25 eV": 22, "1.5 eV": 20, "2 eV": 20, "3 eV": 18, "5 eV": 9.4}, "colour_CIELAB": {"L*": 78, "a*": -6, "b*": 4, "C*": 7}, "sunlight_absorbed_by_an_opaque_piece_percent": 47, "daylight_through_a_10_nm_film_percent": 20, "width_of_hyperbolic_range_eV": 0.0, "absorption_of_a_small_sphere_in_water_um2_per_um3": {"400 to 700 nm": 12, "700 to 1350 nm": 5.7}, "mean_interband_ε2_from_800_to_2500_nm": 25}, "structure": {"cell": {"a": 7.477, "c": 4.196}, "sites": [["Pr", "3f", 0.4146, 0, 0], ["Rh", "1a", 0, 0, 0], ["Rh", "2d", "1/3", "2/3", 0.5], ["Sn", "3g", 0.7527, 0, 0.5]], "relaxed_in": "r²SCAN", "starting_structure": "a calculated one from the Materials Project"}, "ground_state": {"method": "r²SCAN", "program": "our DFT code", "energy_above_hull_meV_per_atom": 0, "magnetic_order_without_4f_moments": "none"}, "notes_on_the_results": {"notes": ["The free electrons' plasma energy is 2.91 eV (2.7 across c and 3.4 along c). The plasmon is given for light polarised along c, where the crystal conducts best. That polarisation's ε₁ first rises through zero at 0.84 eV, but with an ε₂ of 13 that is too damped to count as a plasmon. The lowest zero that is sharp, or has little loss, is the plasmon at 14.15 eV.", "Up to 8 eV, the mean ε₂ of the transitions between bands has a local peak of 25 at 2.2 eV. For light polarised along c, the ε₂ of the transitions between bands is already over 1 at 0.3 eV, the lowest energy that is looked at, so no onset is given. A clear window, in which it stays under 1 just above the plasmon, is looked for only where the plasmon lies under 5 eV.", "At 633 nm, depending on the polarisation, it reflects 45% across c and 52% along c, a contrast of 7 points.", "The absorption of a small sphere of it in water has no strong, clear peak between 0.5 and 5 eV, but rises to 56 μm² per μm³ by 5 eV. The sphere's plasmon needs ε₁ near −3.5 and a small ε₂.", "From 2.39 eV to 2.76 eV, ε₁ is negative for one polarisation and positive for another, and that is the widest of several such stretches. But to count as hyperbolic it has to be larger in size than ε₂ in both, and no such range is 0.05 eV wide. Within that stretch it comes nearest at 2.67 eV, where ε is 1.4 + 15i across c and −1.6 + 16i along c.", "The remaining notes are on the crystal's structure and ground state.", "Learned potentials relaxed some other structures of this formula and put them higher, and DFT didn't calculate them, so one may still be lower."]}, "run_times": {"this_property": ["Our DFT code, r²SCAN single point with independent-particle optics (9 atoms, 396 k-points, 88 empty bands): 49 min on 4 vCPUs (AMD EPYC)."]}}